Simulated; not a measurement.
{"formula": "ZnBe2Se3", "space_group": "Cc", "property": "point defect", "of": {"defect": "Zn on Be's site", "site": ["Be", "4a", 0.002, 0.2543, 0.502]}, "method": {"name": "HSE06 supercell at one k-point, with the atoms held where r²SCAN left them after a search in PBEsol, and corrected for its size", "program": "VASP 6.6.1, with our DFT code for the band gap and the permittivities, and pydefect 0.10.1 for the correction", "known_error": "This sort of defect wasn't checked systematically, but donors' levels deeper than 0.1 eV were 0.3 eV from measured ones on average, and anion vacancies' 0.5 eV."}, "notes": ["VASP then ran HSE06 on one of the defect's structures and on the perfect cell, with the atoms held. Those are the states that were stable in r²SCAN or might become so, and the hybrid hasn't tested any other charge. The valence-band top is the perfect cell's highest level, moved by r²SCAN's step from its k-point to the true top, and the gap of 3.5 eV is HSE06's by our DFT code.", "An electron that might trap itself beside it wasn't sought. Only the nearest neighbours are listed, so longer bonds may be left out.", "The remaining notes are on the crystal's structure and ground state.", "The gap in r²SCAN is typically 20 to 30% too narrow, by our tests."], "caution": "Some of these results are doubtful; see the notes after them.", "values": {"host_band_gap_eV": 3.53, "stable_charges": [0], "transition_levels": []}, "structure": {"cell": {"a": 6.517, "b": 11.322, "c": 6.505, "beta": 109.1}, "sites": [["Zn", "4a", 0, 0.0863, 0], ["Be", "4a", -0.0002, 0.4167, 0.0014], ["Be", "4a", 0.002, 0.2543, 0.502], ["Se", "4a", 0.1047, 0.4183, 0.3682], ["Se", "4a", 0.1349, 0.2621, 0.8701], ["Se", "4a", 0.1394, 0.0951, 0.3934]], "relaxed_in": "r²SCAN", "starting_structure": "a calculated one from the Alexandria database"}, "ground_state": {"method": "r²SCAN", "program": "our DFT code", "energy_above_hull_meV_per_atom": 14, "magnetic_order": "none"}, "notes_on_the_results": {"notes": ["Charges from +2 to −2 were calculated, in a supercell of 48 atoms whose images lie 9.9 Å apart. There, at one mean-value k-point, away from Γ, VASP relaxed 18 defect structures with PBEsol, and then, with r²SCAN, the best at each charge that the defect held. A relaxation stops, often at its first step in the second functional, once it is predicted to gain under 4 meV more in the first or 8 meV in the second, and that gain is counted. One that runs out of steps may have up to 50 meV left. The size correction (after Kumagai and Oba) uses a static permittivity of 8.2 to 8.3 by axis. Of two sites it is on the one that is lowest at a charge of 0, by 0.04 eV in PBEsol. Its other charges were started only there, and on another site its levels may differ.", "The defect is neutral at every Fermi level, with no level found in the gap. No positive state was found to be stable in the gap. No negative state was found to be stable in the gap.", "Counting from the valence-band top, the study from r²SCAN's energies, in the same gap, has no level in the gap.", "At a charge of 0, it has 4 Se at 2.39 to 2.43 Å, where Be had 4 Se at 2.23 to 2.27 Å.", "At a charge of −2 at least one starting structure didn't settle, or rearranged the whole cell, and is left out.", "HSE06 often makes so wide a gap too narrow, by a few tenths of an eV or, in the widest, by over 2 eV, so levels may lie further from one edge or both than is given, and one just inside the true gap may be missed."]}, "run_times": {"this_property": ["Our DFT code, r²SCAN single point (12 atoms, 36 k-points): 9 s on 4 vCPUs (Intel Xeon 6975P-C).", "Our DFT code, HSE06 single point with band energies (12 atoms, 3×3×3 k-mesh, bands at 3 k-points): 64 s on 16 vCPUs (Intel Xeon Platinum 8488C).", "Our DFT code, r²SCAN single point with band energies (12 atoms, 100 k-points, bands at 4 k-points): 15 s on 4 vCPUs (AMD EPYC 9R14).", "Our DFT code, r²SCAN DFPT Γ-point phonons, permittivity and Born charges with their ground state (12 atoms, 36 k-points, further k-points of its own for the field's response): 31 s on 16 vCPUs (AMD EPYC).", "pydefect, finite-size charge corrections, 14 runs: 2 to 4 s each on 4 vCPUs, summing to 31 s.", "Its runs, timed or not, include those on the perfect crystal, and the semilocal search for the defect's structures."]}}